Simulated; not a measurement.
{"formula": "CaIn2F8", "space_group": "C2/m", "property": "spin–orbit splittings at the band edges", "method": {"name": "r²SCAN with spin–orbit coupling", "program": "dft", "known_error": "In our tests on 11 semiconductors with no atom heavier than tellurium, r²SCAN's split-off energies were typically 5% under the measured ones (in Carrier and Wei, arXiv:cond-mat/0403409), while its gaps are usually too narrow, and its spin splittings have had only one test against measurement (Sakano et al., arXiv:1205.3005)."}, "notes": ["The bands, and so the gap, were made self-consistent with spin–orbit coupling, with no atom moved.", "The crystal has an inversion, which with time reversal keeps every level twofold, so no band's spins are split.", "Coordinates of k are in the reciprocal axes of the conventional cell.", "The remaining notes are on the crystal's structure and ground state.", "The gap of a halide in r²SCAN is typically 25 to 35% too narrow, by our tests."], "structure": {"cell": {"a": 6.583, "b": 9.733, "c": 4.075, "beta": 102.3}, "sites": [["Ca", "2a", 0, 0, 0], ["In", "4h", 0, 0.3213, 0.5], ["F", "4g", 0, 0.2434, 0], ["F", "4i", 0.3771, 0, 0.202], ["F", "8j", 0.1911, 0.1337, 0.5791]], "relaxed_in": "r²SCAN", "starting_structure": "a calculated one from the Alexandria database"}, "values": {"r²SCAN_gap_without_the_coupling_eV": 4.99, "r²SCAN_gap_with_the_coupling_eV": 4.99, "valence_top_at": "zone-boundary point k = (0, 1, 0.5)", "conduction_bottom_at": "Γ", "valence_spin_splitting_meV": 0, "valence_spin_splitting_coefficient_α_eV_Å": 0, "conduction_spin_splitting_meV": 0, "conduction_spin_splitting_coefficient_α_eV_Å": 0}, "ground_state": {"method": "r²SCAN", "program": "dft", "energy_above_hull_meV_per_atom": 31, "magnetic_order": "none"}, "notes_on_the_results": {"notes": ["Without the coupling, neither edge is a threefold level that lies clear of the other bands, so no split-off energy is given."]}, "run_times": {"this_property": ["r²SCAN+SOC single point with band energies (11 atoms, 80 k-points, with a search for the band edges over many further k-points): 9 s on 16 vCPUs (AMD EPYC)."]}}